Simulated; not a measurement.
{"formula": "NiRh5Pt4", "space_group": "P4/mmm", "property": "Bader charges", "method": {"name": "r²SCAN, with Bader's analysis of the density", "program": "our DFT code", "known_error": "In our tests on over 100 crystals, our DFT code's and VASP's mean charges of an element differed by 0.01 e in the median, and by about 0.3 e at most, in perchlorates, where our DFT code's match a calculation with all the electrons."}, "notes": ["Sites are numbered by element in the order of the structure's list, and are given only where an element's atoms differ by 0.05 e or more.", "A Bader charge is not an oxidation state: in a salt it's usually smaller, and in an alloy it also counts how the atoms share the space.", "Our own script averages the atoms' charges, and gives any maximum of the density on a bond between two like atoms of a non-metal or metalloid to those atoms.", "Electrons between the atoms, as in an electride, count as an atom's unless the density has a maximum there.", "The values leave out spin–orbit coupling.", "The remaining notes are on the crystal's structure and ground state.", "r²SCAN can give a metal moments that are too large, or that the real one lacks, and can choose the wrong order."], "caution": "The crystal's structure or ground state is in some doubt; see the notes after the results.", "structure": {"cell": {"a": 2.726, "c": 18.984}, "sites": [["Ni", "1a", 0, 0, 0], ["Rh", "1d", 0.5, 0.5, 0.5], ["Rh", "2h", 0.5, 0.5, 0.0885], ["Rh", "2h", 0.5, 0.5, 0.2945], ["Pt", "2g", 0, 0, 0.1922], ["Pt", "2g", 0, 0, 0.3973]], "relaxed_in": "r²SCAN", "starting_structure": "a calculated one from the Alexandria database"}, "values": {"mean_charges_e": {"Ni": 0.25, "Rh": 0.11, "Pt": -0.2}, "charges_of_unlike_sites_e": {"Rh1": 0.19, "Rh2": -0.03, "Rh3": 0.2}, "mean_basin_volumes_Å3": {"Ni": 10.2, "Rh": 13.7, "Pt": 15.6}}, "ground_state": {"method": "r²SCAN", "program": "our DFT code", "energy_above_hull_meV_per_atom": 44, "magnetic_order": "ferrimagnetic", "kind_of_order_is_decided_in_this_method": false}, "notes_on_the_results": {"notes": ["The remaining notes are on the crystal's structure and ground state.", "The magnetic order is undecided, since the lowest states are too close to rank with confidence."]}, "run_times": {"this_property": ["Our DFT code, r²SCAN single point with Bader charges (10 atoms, 676 k-points, spin-polarised): 41 s on 16 vCPUs (AMD EPYC)."]}}